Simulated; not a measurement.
{"formula": "Pd6AuSb2", "space_group": "C2/m", "property": "orbital make-up of the electronic states", "method": {"name": "r²SCAN, with Löwdin's projections of the states", "program": "our DFT code", "known_error": "In our tests on 61 crystals, our DFT code and VASP agreed within 0.05 eV on a centre and 1 point on a share nine times in ten, but another choice of orbitals often changes a share by 10 to 60% of itself, and typically moves a centre by 0.1 eV, or by 0.3 for an early metal's d and 0.7 for a metal's p."}, "notes": ["Our DFT code projects the states on free atoms' orbitals, made orthogonal by Löwdin's method, and our own script averages over energy, so counts and shares are approximate.", "A shell's centre is the mean energy of the middle 80% of its filled states, over all its element's atoms, and its marks are the means around their 10% and 90% points. Its count includes its share of the bonds, so a formally empty shell has one too.", "Energies are from the Fermi level, and states are counted down to −12 eV, or −17 for Sb 5s and Sb 5p. A shell may have gaps between its marks, so its centre is a mean and needn't be a level. Weight in a distant band can pull a mark far out, and the centre too.", "Densities of states are of both spins, and are converged to about 5%, except beside narrow peaks and in dips. Those at the Fermi level are averaged over about 0.1 eV, so beside a steep edge they take in its tail.", "The rest of the states lies in shells that aren't named, such as most elements' outer s, or in no orbital, as between the atoms. Most metals' empty p shells aren't projected on, so their neighbours' counts and shares take in part of that weight.", "These states are calculated without spin–orbit coupling, which would split Au 5d and Sb 5p."], "structure": {"cell": {"a": 8.881, "b": 4.009, "c": 8.623, "beta": 101.58}, "sites": [["Pd", "4i", 0.0146, 0, 0.3241], ["Pd", "4i", 0.3245, 0, 0.1084], ["Pd", "4i", 0.3435, 0, 0.4454], ["Au", "2a", 0, 0, 0], ["Sb", "4i", 0.3029, 0, 0.7476]], "relaxed_in": "r²SCAN", "starting_structure": "a calculated one from the Alexandria database"}, "values": {"filled_shells": {"Pd 4d": {"electrons_per_atom": 9.4, "centre_eV": -2.91, "lower_mark_eV": -5.1, "upper_mark_eV": -1.2}, "Au 5d": {"electrons_per_atom": 9.7, "centre_eV": -4.31, "lower_mark_eV": -5.7, "upper_mark_eV": -2.0}, "Sb 5s": {"electrons_per_atom": 1.6, "centre_eV": -10.18, "lower_mark_eV": -11.4, "upper_mark_eV": -2.5}, "Sb 5p": {"electrons_per_atom": 3.2, "centre_eV": -4.58, "lower_mark_eV": -6.5, "upper_mark_eV": -0.9}}, "states_at_the_fermi_level_per_eV_per_atom": 0.42, "mean_states_per_eV_per_atom_in_ranges_from_the_fermi_level": {"−1.5 to 0 eV": 0.84, "−0.3 to 0 eV": 0.43, "0 to 0.3 eV": 0.4, "0 to 1.5 eV": 0.36}, "shares_at_the_fermi_level_percent": {"Pd 4d": 50, "Sb 5p": 21, "Sb 5s": 9, "Au 5d": 3, "the rest": 18}, "states_at_the_fermi_level_per_eV_per_atom_of_its_element": {"Pd 4d": 0.32, "Au 5d": 0.12, "Sb 5s": 0.17, "Sb 5p": 0.4}}, "ground_state": {"method": "r²SCAN", "program": "our DFT code", "energy_above_hull_meV_per_atom": 70, "magnetic_order": "none"}, "notes_on_the_results": {"notes": ["Within 1.5 eV of the Fermi level the density of states, per eV and atom and averaged over about 0.1 eV, is highest (1.55) at −1.45 eV. Within 1.5 eV of the Fermi level it is lowest (0.26) at the upper end of that range."]}, "run_times": {"this_property": ["Our DFT code, r²SCAN single point with density of states (9 atoms, 500 k-points, 2,592-point k-mesh for the density of states): 90 s on 16 vCPUs (Intel Xeon)."]}}